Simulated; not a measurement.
{"formula": "Mn3NpO6F2", "space_group": "C2/m", "property": "Bader charges", "method": {"name": "r²SCAN+U (U = 1.7 eV on Mn and 1 eV on Np), with Bader's analysis of the density", "program": "our DFT code", "known_error": "In our tests on over 100 crystals, our DFT code's and VASP's mean charges of an element differed by 0.01 e in the median, and by about 0.3 e at most, in perchlorates, where our DFT code's match a calculation with all the electrons."}, "notes": ["Sites are numbered by element in the order of the structure's list, and are given only where an element's atoms differ by 0.05 e or more.", "A Bader charge is not an oxidation state: in a salt it's usually smaller, and in an alloy it also counts how the atoms share the space.", "Our own script averages the atoms' charges, and gives any maximum of the density on a bond between two like atoms of a non-metal or metalloid to those atoms.", "The values leave out spin–orbit coupling.", "The remaining notes are on the crystal's structure and ground state.", "The ground state's moments on neptunium are the spins alone, without the orbital moments that spin–orbit coupling brings. The real moments on neptunium, and their order, may be quite different, or they may vanish.", "In our tests on oxides, the gap in r²SCAN with a U missed measured ones by 0.5 eV on average, and was about as often too wide as too narrow.", "r²SCAN+U can choose the wrong magnetic order, or give one to a crystal that really has none."], "caution": "The crystal's structure or ground state is in some doubt; see the notes after the results.", "values": {"mean_charges_e": {"Mn": 1.8, "Np": 2.78, "O": -1.09, "F": -0.82}, "charges_of_unlike_sites_e": {"Mn1": 1.68, "Mn2": 1.86}, "mean_basin_volumes_Å3": {"Mn": 8.7, "Np": 14.6, "O": 13.4, "F": 13.4}}, "structure": {"cell": {"a": 10.635, "b": 6.139, "c": 4.554, "beta": 94.79}, "sites": [["Mn", "2a", 0, 0, 0], ["Mn", "4f", 0.25, 0.25, 0.5], ["Np", "2d", 0, 0.5, 0.5], ["O", "4i", 0.3116, 0, 0.2998], ["O", "8j", 0.0852, 0.2577, 0.2766], ["F", "4i", 0.164, 0, 0.7595]], "relaxed_in": "r²SCAN+U (U = 1.7 eV on Mn and 1 eV on Np)", "starting_structure": "a calculated one from the Alexandria database"}, "ground_state": {"method": "r²SCAN+U", "program": "our DFT code", "energy_above_hull_meV_per_atom": 98, "magnetic_order": "ferromagnetic"}, "notes_on_the_results": {"notes": ["The remaining notes are on the crystal's structure and ground state.", "The gap depends on the magnetic order: on the k-points of the final runs in r²SCAN+U, an order with opposed spins at +7.2 meV per Mn or Np atom has a gap about 0.4 eV wider than the given order's."]}, "run_times": {"this_property": ["Our DFT code, r²SCAN+U single point with Bader charges (12 atoms, 320 k-points, spin-polarised): 31 s on 16 vCPUs (Intel Xeon)."]}}